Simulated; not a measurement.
{"series": "Permittivity and gap: perovskite SrMO₃, as a (001) film at +3% biaxial strain", "what_changes": "M", "about": "These values are gathered from the members' own records, and the series may have further members that aren't given here. A pair of members is compared in the methods that have both. The methods disagree on it if two put it in opposite orders, each by more than any stated margin, and it's otherwise too close to tell if one is within that margin. Signs are counted likewise. A percentage is null where the mean size is within the margin. Agreement between methods doesn't show that they're right.", "quantities": [{"quantity": "1000 over the static permittivity normal to the film", "methods_and_checks": [{"for": ["Hf", "Sn", "Zr"], "about": "DFT in VASP at 0 K, in small ordered cells, from structures that the learned potential PET-MAD proposed. Each functional has its own relaxations. A ferroelectric cell's permittivity is that of one frozen domain. So a dopant or strain that makes it more polar can lower it here, and yet raise it at room temperature, by bringing the Curie point nearer. No such permittivity has a check against measurements. Of the checks against measurements that bear on such cells, r²SCAN+rVV10 passed 2 and missed 1, as the members' records say."}, {"for": ["Ti"], "about": "DFT in VASP at 0 K, in small ordered cells, from structures that the learned potential PET-MAD proposed. Each functional has its own relaxations. A ferroelectric cell's permittivity is that of one frozen domain. So a dopant or strain that makes it more polar can lower it here, and yet raise it at room temperature, by bringing the Curie point nearer. No such permittivity has a check against measurements. Of the checks against measurements that bear on such cells, r²SCAN+rVV10 passed 2 and missed 3, as the members' records say. Undoped SrTiO₃ is slightly ferroelectric here in r²SCAN+rVV10 and PBEsol, but not in the LDA, so a change that undoes this can raise its permittivity. The real crystal isn't polar even when cold, because of its ions' quantum motion, which is left out here."}], "members": [{"member": "Hf", "r²SCAN+rVV10": 39.4, "PBEsol": 36.0, "LDA": 39.2}, {"member": "Sn", "r²SCAN+rVV10": 64.5, "PBEsol": 58.7, "LDA": 63.0}, {"member": "Ti", "note": "By formal charges, its ions' shifts give a polarisation in µC/cm² of 29.9 in r²SCAN+rVV10, 31.9 in PBEsol and 29.2 in the LDA. Its own record lists a doubt.", "r²SCAN+rVV10": 15.6, "PBEsol": 14.4, "LDA": 16.2}, {"member": "Zr", "r²SCAN+rVV10": 32.3, "PBEsol": 29.6, "LDA": 33.7}], "agreement": {"margin": 0.6, "all methods": {"on_each_member's_sign": {"agree": 4, "disagree": 0}, "on_each_pair's_order": {"agree": 6, "disagree": 0}}, "PBEsol against r²SCAN+rVV10": {"on_each_member's_sign": {"agree": 4, "disagree": 0}, "on_each_pair's_order": {"agree": 6, "disagree": 0}, "mean_difference": -3.27, "mean_absolute_difference_as_percent_of_the_mean_size": 8.6, "mean_absolute_difference_in_changes_between_members_as_percent_of_their_mean_size": 9.4}, "LDA against r²SCAN+rVV10": {"on_each_member's_sign": {"agree": 4, "disagree": 0}, "on_each_pair's_order": {"agree": 6, "disagree": 0}, "mean_difference": 0.075, "mean_absolute_difference_as_percent_of_the_mean_size": 2.4, "mean_absolute_difference_in_changes_between_members_as_percent_of_their_mean_size": 6.2}}}, {"quantity": "1000 over the mean static permittivity", "methods_and_checks": [{"for": ["Hf", "Sn", "Zr"], "about": "DFT in VASP at 0 K, in small ordered cells, from structures that the learned potential PET-MAD proposed. Each functional has its own relaxations. A ferroelectric cell's permittivity is that of one frozen domain. So a dopant or strain that makes it more polar can lower it here, and yet raise it at room temperature, by bringing the Curie point nearer. No such permittivity has a check against measurements. Of the checks against measurements that bear on such cells, r²SCAN+rVV10 passed 2 and missed 1, as the members' records say."}, {"for": ["Ti"], "about": "DFT in VASP at 0 K, in small ordered cells, from structures that the learned potential PET-MAD proposed. Each functional has its own relaxations. A ferroelectric cell's permittivity is that of one frozen domain. So a dopant or strain that makes it more polar can lower it here, and yet raise it at room temperature, by bringing the Curie point nearer. No such permittivity has a check against measurements. Of the checks against measurements that bear on such cells, r²SCAN+rVV10 passed 2 and missed 3, as the members' records say. Undoped SrTiO₃ is slightly ferroelectric here in r²SCAN+rVV10 and PBEsol, but not in the LDA, so a change that undoes this can raise its permittivity. The real crystal isn't polar even when cold, because of its ions' quantum motion, which is left out here."}], "members": [{"member": "Hf", "r²SCAN+rVV10": 22.1, "PBEsol": 19.9, "LDA": 23.7}, {"member": "Sn", "r²SCAN+rVV10": 53.2, "PBEsol": 50.7, "LDA": 55.1}, {"member": "Ti", "note": "By formal charges, its ions' shifts give a polarisation in µC/cm² of 29.9 in r²SCAN+rVV10, 31.9 in PBEsol and 29.2 in the LDA. Its own record lists a doubt.", "r²SCAN+rVV10": 19.3, "PBEsol": 18.4, "LDA": 18.1}, {"member": "Zr", "r²SCAN+rVV10": 16.6, "PBEsol": 14.3, "LDA": 19.2}], "agreement": {"margin": 0.6, "all methods": {"on_each_member's_sign": {"agree": 4, "disagree": 0}, "on_each_pair's_order": {"agree": 5, "disagree": 1}}, "PBEsol against r²SCAN+rVV10": {"on_each_member's_sign": {"agree": 4, "disagree": 0}, "on_each_pair's_order": {"agree": 6, "disagree": 0}, "mean_difference": -1.98, "mean_absolute_difference_as_percent_of_the_mean_size": 7.1, "mean_absolute_difference_in_changes_between_members_as_percent_of_their_mean_size": 4.4}, "LDA against r²SCAN+rVV10": {"on_each_member's_sign": {"agree": 4, "disagree": 0}, "on_each_pair's_order": {"agree": 5, "disagree": 1}, "mean_difference": 1.22, "mean_absolute_difference_as_percent_of_the_mean_size": 6.6, "mean_absolute_difference_in_changes_between_members_as_percent_of_their_mean_size": 10.4}}}, {"quantity": "the permittivity between fields of ±1 MV/cm normal to the film", "methods_and_checks": [{"for": ["Hf", "Sn", "Zr"], "about": "DFT in VASP at 0 K, in small ordered cells, from structures that the learned potential PET-MAD proposed. Each functional has its own relaxations. For such cells it has no check against measurements."}, {"for": ["Ti"], "about": "DFT in VASP at 0 K, in small ordered cells, from structures that the learned potential PET-MAD proposed. Each functional has its own relaxations. Of the checks against measurements that bear on such cells, r²SCAN+rVV10 passed none and missed 1, as the members' records say."}], "members": [{"member": "Hf", "r²SCAN+rVV10": 25.3, "PBEsol": 27.8, "LDA": 25.5}, {"member": "Sn", "r²SCAN+rVV10": 15.6, "PBEsol": 16.9, "LDA": 15.8}, {"member": "Ti", "note": "Its own record lists a doubt.", "r²SCAN+rVV10": 63.0, "PBEsol": 68.0, "LDA": 61.4}, {"member": "Zr", "r²SCAN+rVV10": 30.9, "PBEsol": 33.8, "LDA": 29.7}], "agreement": {"margin": 1.8, "all methods": {"on_each_member's_sign": {"agree": 4, "disagree": 0}, "on_each_pair's_order": {"agree": 6, "disagree": 0}}, "PBEsol against r²SCAN+rVV10": {"on_each_member's_sign": {"agree": 4, "disagree": 0}, "on_each_pair's_order": {"agree": 6, "disagree": 0}, "mean_difference": 2.92, "mean_absolute_difference_as_percent_of_the_mean_size": 8.7, "mean_absolute_difference_in_changes_between_members_as_percent_of_their_mean_size": 7.8}, "LDA against r²SCAN+rVV10": {"on_each_member's_sign": {"agree": 4, "disagree": 0}, "on_each_pair's_order": {"agree": 6, "disagree": 0}, "mean_difference": -0.6, "mean_absolute_difference_as_percent_of_the_mean_size": 2.4, "mean_absolute_difference_in_changes_between_members_as_percent_of_their_mean_size": 4.6}}}, {"quantity": "the gap, in eV", "methods_and_checks": ["DFT in VASP at 0 K, in small ordered cells, from structures that the learned potential PET-MAD proposed. Each functional has its own relaxations, but for the hybrids and any G₀W₀, which are on the r²SCAN+rVV10 structures. Of the checks against measurements that bear on such cells, HSE06 passed 1 and missed none, as the members' records say."], "members": [{"member": "Hf", "r²SCAN+rVV10": 4.49, "PBEsol": 3.91, "LDA": 3.88, "HSE06": 5.56, "dielectric-dependent hybrid": 6.09}, {"member": "Sn", "r²SCAN+rVV10": 2.28, "PBEsol": 1.7, "LDA": 1.93, "HSE06": 3.21, "dielectric-dependent hybrid": 3.64}, {"member": "Ti", "note": "Its own record lists a doubt.", "r²SCAN+rVV10": 2.79, "PBEsol": 2.44, "LDA": 2.35, "HSE06": 3.93, "dielectric-dependent hybrid": 4.02}, {"member": "Zr", "r²SCAN+rVV10": 4.07, "PBEsol": 3.55, "LDA": 3.58, "HSE06": 5.13, "dielectric-dependent hybrid": 5.55}], "agreement": {"margin": 0.02, "all methods": {"on_each_member's_sign": {"agree": 4, "disagree": 0}, "on_each_pair's_order": {"agree": 6, "disagree": 0}}, "PBEsol against r²SCAN+rVV10": {"on_each_member's_sign": {"agree": 4, "disagree": 0}, "on_each_pair's_order": {"agree": 6, "disagree": 0}, "mean_difference": -0.508, "mean_absolute_difference_as_percent_of_the_mean_size": 14.9, "mean_absolute_difference_in_changes_between_members_as_percent_of_their_mean_size": 9.5}, "LDA against r²SCAN+rVV10": {"on_each_member's_sign": {"agree": 4, "disagree": 0}, "on_each_pair's_order": {"agree": 6, "disagree": 0}, "mean_difference": -0.473, "mean_absolute_difference_as_percent_of_the_mean_size": 13.9, "mean_absolute_difference_in_changes_between_members_as_percent_of_their_mean_size": 10.5}, "HSE06 against r²SCAN+rVV10": {"on_each_member's_sign": {"agree": 4, "disagree": 0}, "on_each_pair's_order": {"agree": 6, "disagree": 0}, "mean_difference": 1.05, "mean_absolute_difference_as_percent_of_the_mean_size": 30.8, "mean_absolute_difference_in_changes_between_members_as_percent_of_their_mean_size": 8.1}, "dielectric-dependent hybrid against r²SCAN+rVV10": {"on_each_member's_sign": {"agree": 4, "disagree": 0}, "on_each_pair's_order": {"agree": 6, "disagree": 0}, "mean_difference": 1.42, "mean_absolute_difference_as_percent_of_the_mean_size": 41.6, "mean_absolute_difference_in_changes_between_members_as_percent_of_their_mean_size": 15.5}}}]}